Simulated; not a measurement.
{"series": "on hydroxylated α-Al₂O₃(0001), with 15.3 bridging OH per nm²: a precursor of Si binds at O–H and loses Cl as HCl", "what_changes": "the rest of the precursor", "about": "These values are gathered from the members' own records, and the series may have further members that aren't given here. A pair of members is compared in the methods that have both. The methods disagree on it if two put it in opposite orders, each by more than any stated margin, and it's otherwise too close to tell if one is within that margin. Signs are counted likewise. A percentage is null where the mean size is within the margin. Agreement between methods doesn't show that they're right.", "quantities": [{"quantity": "the barrier from the lowest earlier minimum on the surface to the saddle, in eV", "methods_and_checks": ["Plane-wave PAW DFT on slabs in the DFT code, with no zero-point terms. A learned potential proposed the structures, r²SCAN+rVV10 converged them, and any other method is a single point on those. This sort of step missed our check against measurements. Against 4 measured apparent activation energies, of silanes with silica's OH and of water with Al–CH₃, with zero-point terms added, r²SCAN+rVV10 was off by 0.27 eV on average (31% of their mean size), and too low in 2. On the same structures the error was 0.26 eV (30%) in HSE06-D3(BJ), 0.28 eV (33%) in rev-vdW-DF2, 0.48 eV (56%) in RPBE. Of 5 differences over 0.3 eV between those cases, r²SCAN+rVV10 had the right sign in 3, and was off by 0.45 eV (55%) on average. One reference was measured in supercritical CO₂, and one is our slope through two measured rates. No barrier of a metal precursor, or on a nitride, was checked. As a rough test of energies, one molecule's ligand exchanges in r²SCAN+rVV10 released this share of a whole cycle's measured heat, which includes the film's condensation: 72% for Al₂O₃. RPBE has no dispersion term, so can put a state that dispersion binds, as it does a large adsorbed molecule, far too high. The methods' agreement is therefore also counted without it."], "members": [{"member": "Si(nPr)Cl₃", "r²SCAN+rVV10": 1.19, "HSE06-D3(BJ)": 1.12, "rev-vdW-DF2": 1.11, "RPBE": 1.62, "ωB97M-V": 1.25}, {"member": "SiCl₄", "r²SCAN+rVV10": 0.8, "HSE06-D3(BJ)": 0.77, "rev-vdW-DF2": 0.76, "RPBE": 1.18, "ωB97M-V": 0.8}, {"member": "SiHCl₃", "r²SCAN+rVV10": 0.53, "HSE06-D3(BJ)": 0.48, "rev-vdW-DF2": 0.52, "RPBE": 0.91, "ωB97M-V": 0.54}, {"member": "SiH₂Cl₂", "note": "Its own record lists a doubt. Its largest rise ends at a product far above its lowest.", "r²SCAN+rVV10": 0.32, "HSE06-D3(BJ)": 0.34, "rev-vdW-DF2": 0.31, "RPBE": 0.87, "ωB97M-V": 0.41}, {"member": "SiMe₃Cl", "note": "Its own record lists a doubt.", "r²SCAN+rVV10": 1.76, "HSE06-D3(BJ)": 1.77, "rev-vdW-DF2": 1.69, "RPBE": 2.14, "ωB97M-V": 1.77}, {"member": "Si₂Cl₆", "note": "Its own record lists a doubt. ", "r²SCAN+rVV10": 0.75, "HSE06-D3(BJ)": 0.78, "rev-vdW-DF2": 0.7, "RPBE": 1.08, "ωB97M-V": 0.77}], "agreement": {"margin": 0.03, "all methods but RPBE": {"on_each_member's_sign": {"agree": 6, "disagree": 0}, "on_each_pair's_order": {"agree": 14, "disagree": 0, "too_close_to_tell": 1}}, "all methods": {"on_each_member's_sign": {"agree": 6, "disagree": 0}, "on_each_pair's_order": {"agree": 14, "disagree": 0, "too_close_to_tell": 1}}, "HSE06-D3(BJ) against r²SCAN+rVV10": {"on_each_member's_sign": {"agree": 6, "disagree": 0}, "on_each_pair's_order": {"agree": 14, "disagree": 0, "too_close_to_tell": 1}, "mean_difference": -0.015, "mean_absolute_difference_as_percent_of_the_mean_size": 3.9, "mean_absolute_difference_in_changes_between_members_as_percent_of_their_mean_size": 8.1}, "rev-vdW-DF2 against r²SCAN+rVV10": {"on_each_member's_sign": {"agree": 6, "disagree": 0}, "on_each_pair's_order": {"agree": 15, "disagree": 0}, "mean_difference": -0.0433, "mean_absolute_difference_as_percent_of_the_mean_size": 4.9, "mean_absolute_difference_in_changes_between_members_as_percent_of_their_mean_size": 5.9}, "ωB97M-V against r²SCAN+rVV10": {"on_each_member's_sign": {"agree": 6, "disagree": 0}, "on_each_pair's_order": {"agree": 14, "disagree": 0, "too_close_to_tell": 1}, "mean_difference": 0.0317, "mean_absolute_difference_as_percent_of_the_mean_size": 3.6, "mean_absolute_difference_in_changes_between_members_as_percent_of_their_mean_size": 6.6}, "RPBE against r²SCAN+rVV10": {"on_each_member's_sign": {"agree": 6, "disagree": 0}, "on_each_pair's_order": {"agree": 15, "disagree": 0}, "mean_difference": 0.408, "mean_absolute_difference_as_percent_of_the_mean_size": 45.8, "mean_absolute_difference_in_changes_between_members_as_percent_of_their_mean_size": 13.5}}}, {"quantity": "the largest rise on the whole way from the reactants to the products, any desorption included, in eV", "methods_and_checks": ["Plane-wave PAW DFT on slabs in the DFT code, with no zero-point terms. A learned potential proposed the structures, r²SCAN+rVV10 converged them, and any other method is a single point on those. This sort of step missed our check against measurements. Against 4 measured apparent activation energies, of silanes with silica's OH and of water with Al–CH₃, with zero-point terms added, r²SCAN+rVV10 was off by 0.27 eV on average (31% of their mean size), and too low in 2. On the same structures the error was 0.26 eV (30%) in HSE06-D3(BJ), 0.28 eV (33%) in rev-vdW-DF2, 0.48 eV (56%) in RPBE. Of 5 differences over 0.3 eV between those cases, r²SCAN+rVV10 had the right sign in 3, and was off by 0.45 eV (55%) on average. One reference was measured in supercritical CO₂, and one is our slope through two measured rates. No barrier of a metal precursor, or on a nitride, was checked. As a rough test of energies, one molecule's ligand exchanges in r²SCAN+rVV10 released this share of a whole cycle's measured heat, which includes the film's condensation: 72% for Al₂O₃. RPBE has no dispersion term, so can put a state that dispersion binds, as it does a large adsorbed molecule, far too high. The methods' agreement is therefore also counted without it."], "members": [{"member": "Si(nPr)Cl₃", "r²SCAN+rVV10": 1.19, "HSE06-D3(BJ)": 1.12, "rev-vdW-DF2": 1.11, "RPBE": 1.95, "ωB97M-V": 1.25}, {"member": "SiCl₄", "r²SCAN+rVV10": 0.8, "HSE06-D3(BJ)": 0.77, "rev-vdW-DF2": 0.76, "RPBE": 1.4, "ωB97M-V": 0.8}, {"member": "SiHCl₃", "r²SCAN+rVV10": 0.67, "HSE06-D3(BJ)": 0.68, "rev-vdW-DF2": 0.63, "RPBE": 1.13, "ωB97M-V": 0.54}, {"member": "SiH₂Cl₂", "note": "Its own record lists a doubt. Its largest rise ends at a product far above its lowest.", "r²SCAN+rVV10": 0.67, "HSE06-D3(BJ)": 0.67, "rev-vdW-DF2": 0.62, "RPBE": 1.04, "ωB97M-V": 0.6}, {"member": "SiMe₃Cl", "note": "Its own record lists a doubt.", "r²SCAN+rVV10": 1.76, "HSE06-D3(BJ)": 1.77, "rev-vdW-DF2": 1.69, "RPBE": 2.31, "ωB97M-V": 1.77}, {"member": "Si₂Cl₆", "note": "Its own record lists a doubt. ", "r²SCAN+rVV10": 0.75, "HSE06-D3(BJ)": 0.78, "rev-vdW-DF2": 0.7, "RPBE": 1.49, "ωB97M-V": 0.77}], "agreement": {"margin": 0.03, "all methods but RPBE": {"on_each_member's_sign": {"agree": 6, "disagree": 0}, "on_each_pair's_order": {"agree": 13, "disagree": 0, "too_close_to_tell": 2}}, "all methods": {"on_each_member's_sign": {"agree": 6, "disagree": 0}, "on_each_pair's_order": {"agree": 13, "disagree": 2}}, "HSE06-D3(BJ) against r²SCAN+rVV10": {"on_each_member's_sign": {"agree": 6, "disagree": 0}, "on_each_pair's_order": {"agree": 13, "disagree": 0, "too_close_to_tell": 2}, "mean_difference": -0.00833, "mean_absolute_difference_as_percent_of_the_mean_size": 2.6, "mean_absolute_difference_in_changes_between_members_as_percent_of_their_mean_size": 8.9}, "rev-vdW-DF2 against r²SCAN+rVV10": {"on_each_member's_sign": {"agree": 6, "disagree": 0}, "on_each_pair's_order": {"agree": 14, "disagree": 0, "too_close_to_tell": 1}, "mean_difference": -0.055, "mean_absolute_difference_as_percent_of_the_mean_size": 5.7, "mean_absolute_difference_in_changes_between_members_as_percent_of_their_mean_size": 4.1}, "ωB97M-V against r²SCAN+rVV10": {"on_each_member's_sign": {"agree": 6, "disagree": 0}, "on_each_pair's_order": {"agree": 13, "disagree": 0, "too_close_to_tell": 2}, "mean_difference": -0.0183, "mean_absolute_difference_as_percent_of_the_mean_size": 5.0, "mean_absolute_difference_in_changes_between_members_as_percent_of_their_mean_size": 17.4}, "RPBE against r²SCAN+rVV10": {"on_each_member's_sign": {"agree": 6, "disagree": 0}, "on_each_pair's_order": {"agree": 13, "disagree": 1, "too_close_to_tell": 1}, "mean_difference": 0.58, "mean_absolute_difference_as_percent_of_the_mean_size": 59.6, "mean_absolute_difference_in_changes_between_members_as_percent_of_their_mean_size": 40.2}}}, {"quantity": "the saddle's energy from the gas, in eV", "methods_and_checks": ["Plane-wave PAW DFT on slabs in the DFT code, with no zero-point terms. A learned potential proposed the structures, r²SCAN+rVV10 converged them, and any other method is a single point on those. This sort of step missed our check against measurements. Against 4 measured apparent activation energies, of silanes with silica's OH and of water with Al–CH₃, with zero-point terms added, r²SCAN+rVV10 was off by 0.27 eV on average (31% of their mean size), and too low in 2. On the same structures the error was 0.26 eV (30%) in HSE06-D3(BJ), 0.28 eV (33%) in rev-vdW-DF2, 0.48 eV (56%) in RPBE. Of 5 differences over 0.3 eV between those cases, r²SCAN+rVV10 had the right sign in 3, and was off by 0.45 eV (55%) on average. One reference was measured in supercritical CO₂, and one is our slope through two measured rates. No barrier of a metal precursor, or on a nitride, was checked. As a rough test of energies, one molecule's ligand exchanges in r²SCAN+rVV10 released this share of a whole cycle's measured heat, which includes the film's condensation: 72% for Al₂O₃. RPBE has no dispersion term, so can put a state that dispersion binds, as it does a large adsorbed molecule, far too high. The methods' agreement is therefore also counted without it."], "members": [{"member": "Si(nPr)Cl₃", "r²SCAN+rVV10": 0.5, "HSE06-D3(BJ)": 0.28, "rev-vdW-DF2": 0.49, "RPBE": 1.95, "ωB97M-V": 0.51}, {"member": "SiCl₄", "r²SCAN+rVV10": 0.36, "HSE06-D3(BJ)": 0.2, "rev-vdW-DF2": 0.36, "RPBE": 1.4, "ωB97M-V": 0.31}, {"member": "SiHCl₃", "r²SCAN+rVV10": 0.07, "HSE06-D3(BJ)": -0.1, "rev-vdW-DF2": 0.12, "RPBE": 1.13, "ωB97M-V": 0.04}, {"member": "SiH₂Cl₂", "note": "Its own record lists a doubt. Its largest rise ends at a product far above its lowest.", "r²SCAN+rVV10": -0.24, "HSE06-D3(BJ)": -0.39, "rev-vdW-DF2": -0.2, "RPBE": 1.04, "ωB97M-V": -0.14}, {"member": "SiMe₃Cl", "note": "Its own record lists a doubt.", "r²SCAN+rVV10": 1.24, "HSE06-D3(BJ)": 1.15, "rev-vdW-DF2": 1.23, "RPBE": 2.31, "ωB97M-V": 1.22}, {"member": "Si₂Cl₆", "note": "Its own record lists a doubt. ", "r²SCAN+rVV10": 0.17, "HSE06-D3(BJ)": 0.02, "rev-vdW-DF2": 0.2, "RPBE": 1.49, "ωB97M-V": 0.12}], "agreement": {"margin": 0.03, "all methods but RPBE": {"on_each_member's_sign": {"agree": 4, "disagree": 1, "too_close_to_tell": 1}, "on_each_pair's_order": {"agree": 15, "disagree": 0}}, "all methods": {"on_each_member's_sign": {"agree": 3, "disagree": 2, "too_close_to_tell": 1}, "on_each_pair's_order": {"agree": 14, "disagree": 1}}, "HSE06-D3(BJ) against r²SCAN+rVV10": {"on_each_member's_sign": {"agree": 4, "disagree": 1, "too_close_to_tell": 1}, "on_each_pair's_order": {"agree": 15, "disagree": 0}, "mean_difference": -0.157, "mean_absolute_difference_as_percent_of_the_mean_size": 36.4, "mean_absolute_difference_in_changes_between_members_as_percent_of_their_mean_size": 8.1}, "rev-vdW-DF2 against r²SCAN+rVV10": {"on_each_member's_sign": {"agree": 6, "disagree": 0}, "on_each_pair's_order": {"agree": 15, "disagree": 0}, "mean_difference": 0.0167, "mean_absolute_difference_as_percent_of_the_mean_size": 5.4, "mean_absolute_difference_in_changes_between_members_as_percent_of_their_mean_size": 5.4}, "ωB97M-V against r²SCAN+rVV10": {"on_each_member's_sign": {"agree": 6, "disagree": 0}, "on_each_pair's_order": {"agree": 15, "disagree": 0}, "mean_difference": -0.00667, "mean_absolute_difference_as_percent_of_the_mean_size": 10.1, "mean_absolute_difference_in_changes_between_members_as_percent_of_their_mean_size": 10.6}, "RPBE against r²SCAN+rVV10": {"on_each_member's_sign": {"agree": 5, "disagree": 1}, "on_each_pair's_order": {"agree": 14, "disagree": 1}, "mean_difference": 1.2, "mean_absolute_difference_as_percent_of_the_mean_size": 279.8, "mean_absolute_difference_in_changes_between_members_as_percent_of_their_mean_size": 34.2}}}, {"quantity": "the adsorption energy, in eV", "methods_and_checks": ["Plane-wave PAW DFT on slabs in the DFT code, with no zero-point terms. A learned potential proposed the structures, r²SCAN+rVV10 converged them, and any other method is a single point on those. This sort of step missed our check against measurements. Against 4 measured apparent activation energies, of silanes with silica's OH and of water with Al–CH₃, with zero-point terms added, r²SCAN+rVV10 was off by 0.27 eV on average (31% of their mean size), and too low in 2. On the same structures the error was 0.26 eV (30%) in HSE06-D3(BJ), 0.28 eV (33%) in rev-vdW-DF2, 0.48 eV (56%) in RPBE. Of 5 differences over 0.3 eV between those cases, r²SCAN+rVV10 had the right sign in 3, and was off by 0.45 eV (55%) on average. One reference was measured in supercritical CO₂, and one is our slope through two measured rates. No barrier of a metal precursor, or on a nitride, was checked. As a rough test of energies, one molecule's ligand exchanges in r²SCAN+rVV10 released this share of a whole cycle's measured heat, which includes the film's condensation: 72% for Al₂O₃. RPBE has no dispersion term, so can put a state that dispersion binds, as it does a large adsorbed molecule, far too high. The methods' agreement is therefore also counted without it."], "members": [{"member": "Si(nPr)Cl₃", "r²SCAN+rVV10": -0.69, "HSE06-D3(BJ)": -0.84, "rev-vdW-DF2": -0.62, "RPBE": 0.33, "ωB97M-V": -0.74}, {"member": "SiCl₄", "r²SCAN+rVV10": -0.45, "HSE06-D3(BJ)": -0.57, "rev-vdW-DF2": -0.4, "RPBE": 0.21, "ωB97M-V": -0.49}, {"member": "SiHCl₃", "r²SCAN+rVV10": -0.45, "HSE06-D3(BJ)": -0.57, "rev-vdW-DF2": -0.41, "RPBE": 0.22, "ωB97M-V": -0.5}, {"member": "SiH₂Cl₂", "note": "Its own record lists a doubt. In its adsorbed state a bond of the surface's own has already changed. Its largest rise ends at a product far above its lowest.", "r²SCAN+rVV10": -0.57, "HSE06-D3(BJ)": -0.74, "rev-vdW-DF2": -0.52, "RPBE": 0.47, "ωB97M-V": -0.55}, {"member": "SiMe₃Cl", "note": "Its own record lists a doubt.", "r²SCAN+rVV10": -0.52, "HSE06-D3(BJ)": -0.62, "rev-vdW-DF2": -0.46, "RPBE": 0.18, "ωB97M-V": -0.55}, {"member": "Si₂Cl₆", "note": "Its own record lists a doubt. In its adsorbed state a bond of the surface's own has already changed. ", "r²SCAN+rVV10": -0.59, "HSE06-D3(BJ)": -0.86, "rev-vdW-DF2": -0.52, "RPBE": 1.11, "ωB97M-V": -0.66}], "agreement": {"margin": 0.03, "all methods but RPBE": {"on_each_member's_sign": {"agree": 6, "disagree": 0}, "on_each_pair's_order": {"agree": 11, "disagree": 0, "too_close_to_tell": 4}}, "all methods": {"on_each_member's_sign": {"agree": 0, "disagree": 6}, "on_each_pair's_order": {"agree": 2, "disagree": 10, "too_close_to_tell": 3}}, "HSE06-D3(BJ) against r²SCAN+rVV10": {"on_each_member's_sign": {"agree": 6, "disagree": 0}, "on_each_pair's_order": {"agree": 12, "disagree": 0, "too_close_to_tell": 3}, "mean_difference": -0.155, "mean_absolute_difference_as_percent_of_the_mean_size": 28.4, "mean_absolute_difference_in_changes_between_members_as_percent_of_their_mean_size": 61.7}, "rev-vdW-DF2 against r²SCAN+rVV10": {"on_each_member's_sign": {"agree": 6, "disagree": 0}, "on_each_pair's_order": {"agree": 13, "disagree": 0, "too_close_to_tell": 2}, "mean_difference": 0.0567, "mean_absolute_difference_as_percent_of_the_mean_size": 10.4, "mean_absolute_difference_in_changes_between_members_as_percent_of_their_mean_size": 13.2}, "ωB97M-V against r²SCAN+rVV10": {"on_each_member's_sign": {"agree": 6, "disagree": 0}, "on_each_pair's_order": {"agree": 12, "disagree": 0, "too_close_to_tell": 3}, "mean_difference": -0.0367, "mean_absolute_difference_as_percent_of_the_mean_size": 8.0, "mean_absolute_difference_in_changes_between_members_as_percent_of_their_mean_size": 31.1}, "RPBE against r²SCAN+rVV10": {"on_each_member's_sign": {"agree": 0, "disagree": 6}, "on_each_pair's_order": {"agree": 3, "disagree": 9, "too_close_to_tell": 3}, "mean_difference": 0.965, "mean_absolute_difference_as_percent_of_the_mean_size": 177.1, "mean_absolute_difference_in_changes_between_members_as_percent_of_their_mean_size": 397.0}}}, {"quantity": "the reaction energy, in eV", "methods_and_checks": ["Plane-wave PAW DFT on slabs in the DFT code, with no zero-point terms. A learned potential proposed the structures, r²SCAN+rVV10 converged them, and any other method is a single point on those. This sort of step missed our check against measurements. Against 4 measured apparent activation energies, of silanes with silica's OH and of water with Al–CH₃, with zero-point terms added, r²SCAN+rVV10 was off by 0.27 eV on average (31% of their mean size), and too low in 2. On the same structures the error was 0.26 eV (30%) in HSE06-D3(BJ), 0.28 eV (33%) in rev-vdW-DF2, 0.48 eV (56%) in RPBE. Of 5 differences over 0.3 eV between those cases, r²SCAN+rVV10 had the right sign in 3, and was off by 0.45 eV (55%) on average. One reference was measured in supercritical CO₂, and one is our slope through two measured rates. No barrier of a metal precursor, or on a nitride, was checked. As a rough test of energies, one molecule's ligand exchanges in r²SCAN+rVV10 released this share of a whole cycle's measured heat, which includes the film's condensation: 72% for Al₂O₃. RPBE has no dispersion term, so can put a state that dispersion binds, as it does a large adsorbed molecule, far too high. The methods' agreement is therefore also counted without it."], "members": [{"member": "Si(nPr)Cl₃", "r²SCAN+rVV10": -0.46, "HSE06-D3(BJ)": -0.62, "rev-vdW-DF2": -0.38, "RPBE": 0.79, "ωB97M-V": -0.58}, {"member": "SiCl₄", "r²SCAN+rVV10": -0.5, "HSE06-D3(BJ)": -0.67, "rev-vdW-DF2": -0.45, "RPBE": 0.33, "ωB97M-V": -0.59}, {"member": "SiHCl₃", "r²SCAN+rVV10": -0.51, "HSE06-D3(BJ)": -0.66, "rev-vdW-DF2": -0.46, "RPBE": 0.3, "ωB97M-V": -0.6}, {"member": "SiH₂Cl₂", "note": "Its own record lists a doubt. Its largest rise ends at a product far above its lowest.", "r²SCAN+rVV10": -0.42, "HSE06-D3(BJ)": -0.52, "rev-vdW-DF2": -0.38, "RPBE": 0.22, "ωB97M-V": -0.48}, {"member": "SiMe₃Cl", "note": "Its own record lists a doubt.", "r²SCAN+rVV10": 0.13, "HSE06-D3(BJ)": 0.02, "rev-vdW-DF2": 0.19, "RPBE": 1.14, "ωB97M-V": 0.03}, {"member": "Si₂Cl₆", "note": "Its own record lists a doubt. ", "r²SCAN+rVV10": -0.92, "HSE06-D3(BJ)": -1.25, "rev-vdW-DF2": -0.88, "RPBE": 0.68, "ωB97M-V": -1.09}], "agreement": {"margin": 0.03, "all methods but RPBE": {"on_each_member's_sign": {"agree": 5, "disagree": 0, "too_close_to_tell": 1}, "on_each_pair's_order": {"agree": 11, "disagree": 0, "too_close_to_tell": 4}}, "all methods": {"on_each_member's_sign": {"agree": 0, "disagree": 5, "too_close_to_tell": 1}, "on_each_pair's_order": {"agree": 6, "disagree": 6, "too_close_to_tell": 3}}, "HSE06-D3(BJ) against r²SCAN+rVV10": {"on_each_member's_sign": {"agree": 5, "disagree": 0, "too_close_to_tell": 1}, "on_each_pair's_order": {"agree": 14, "disagree": 0, "too_close_to_tell": 1}, "mean_difference": -0.17, "mean_absolute_difference_as_percent_of_the_mean_size": 34.7, "mean_absolute_difference_in_changes_between_members_as_percent_of_their_mean_size": 24.1}, "rev-vdW-DF2 against r²SCAN+rVV10": {"on_each_member's_sign": {"agree": 6, "disagree": 0}, "on_each_pair's_order": {"agree": 13, "disagree": 0, "too_close_to_tell": 2}, "mean_difference": 0.0533, "mean_absolute_difference_as_percent_of_the_mean_size": 10.9, "mean_absolute_difference_in_changes_between_members_as_percent_of_their_mean_size": 4.7}, "ωB97M-V against r²SCAN+rVV10": {"on_each_member's_sign": {"agree": 5, "disagree": 0, "too_close_to_tell": 1}, "on_each_pair's_order": {"agree": 12, "disagree": 0, "too_close_to_tell": 3}, "mean_difference": -0.105, "mean_absolute_difference_as_percent_of_the_mean_size": 21.4, "mean_absolute_difference_in_changes_between_members_as_percent_of_their_mean_size": 11.7}, "RPBE against r²SCAN+rVV10": {"on_each_member's_sign": {"agree": 1, "disagree": 5}, "on_each_pair's_order": {"agree": 8, "disagree": 6, "too_close_to_tell": 1}, "mean_difference": 1.02, "mean_absolute_difference_as_percent_of_the_mean_size": 208.8, "mean_absolute_difference_in_changes_between_members_as_percent_of_their_mean_size": 113.3}}}]}